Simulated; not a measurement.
{"formula": "Ba4B2ON4", "space_group": "Cmce", "property": "point defect", "of": {"defect": "O on N's site"}, "method": {"name": "r²SCAN supercell at one k-point, searched from several starting structures in PBEsol, relaxed in VASP, given its energies by single points in our DFT code, corrected for its size, and set against HSE06's band edges", "program": "VASP 6.6.1 for the supercells' structures, with our DFT code for their energies, our DFT code for the band edges and the permittivity, and pydefect 0.10.1 for the correction", "known_error": "This sort of defect wasn't checked systematically, but donors' levels deeper than 0.1 eV were 0.4 eV from measured ones on average, and anion vacancies' 0.6 eV; formation energies were 0.5 eV off for Schottky and Frenkel pairs, nearly all in halides, and a like calculation of neutral oxygen vacancies was 0.8 eV off. All those tests but the oxygen vacancies' had VASP's energies for the supercells, and not our DFT code's. The cells weren't relaxed again in our DFT code, which would usually change the energies only slightly."}, "notes": ["Charges from +1 to −1 were calculated, in a supercell of 66 atoms whose images lie 10.3 Å apart. There, at one mean-value k-point, away from Γ, VASP relaxed ten defect structures with PBEsol, and then, with r²SCAN, the best at each charge that the defect held. A relaxation stops, often at its first step in the second functional, once it is predicted to gain under 4 meV more in the first or 8 meV in the second, and that gain is counted. One that runs out of steps may have up to 50 meV left. The size correction (after Kumagai and Oba) uses a static permittivity of 16.3 to 18.0 by axis.", "The remaining notes are on the crystal's structure and ground state.", "The gap in r²SCAN is typically 20 to 30% too narrow, by our tests."], "caution": "Some of these results are doubtful; see the notes after them.", "values": {"host_band_gap_eV": 4.0, "stable_charges": null, "transition_levels": [{"charges": "+1/0", "above_valence_band_eV": null, "below_conduction_band_eV": null}, {"charges": "0/-1", "above_valence_band_eV": null, "below_conduction_band_eV": null}], "formation_energy_with_fermi_level_at_valence_band_top_eV": {"+1": -1.7, "0": null, "-1": 4.83}, "formation_energy_with_fermi_level_in_mid_gap_eV": null, "growth_for_these_energies": {"favours_the_defect": "most", "chemical_potentials_from_elements_at_0_K_eV": {"O": -5.42, "N": -2.4}, "in_equilibrium_with": ["solid BaO from the Materials Project", "solid BaB₆ from the Materials Project", "solid BaBON (structure by analogy)"]}, "opposite_growth": {"chemical_potentials_from_elements_at_0_K_eV": {"O": -5.15, "N": -1.03}, "in_equilibrium_with": ["N₂ gas at 1000 K and 1 bar", "solid Ba₃B₂N₄ from the Materials Project", "solid Ba₁₂N₇ from our own calculations"], "adds_to_formation_energy_eV": 1.1}, "unpaired_electrons": {"+1": 0, "0": 1, "-1": 0}}, "structure": {"cell": {"a": 15.813, "b": 7.295, "c": 7.323}, "sites": [["Ba", "8d", 0.1741, 0, 0], ["Ba", "8f", 0, 0.1936, 0.3065], ["B", "8d", 0.3623, 0, 0], ["O", "4a", 0, 0, 0], ["N", "16g", 0.1342, 0.13, 0.6289]], "relaxed_in": "r²SCAN", "starting_structure": "a measured one from the Crystallography Open Database"}, "ground_state": {"method": "r²SCAN", "program": "our DFT code", "energy_above_hull_meV_per_atom": 0, "magnetic_order": "none"}, "notes_on_the_results": {"notes": ["Aligned by the mean electrostatic potential, HSE06's valence-band top lies 0.53 eV below r²SCAN's, and its conduction-band bottom 0.27 eV above r²SCAN's, whose gap is 3.20 eV with the supercell's settings. Unless it is said below, a deep level stays put while those edges move, so its depth changes by that edge's shift.", "The formation energies and levels are from single points in our DFT code with r²SCAN, at the same k-point, on the structures that VASP relaxed: the perfect cell's and the defect's at charges of +1, 0 and −1, and also as the trapped electron distorts it. The elements' energies are our DFT code's too, as the chemical potentials are. The structures, the spins, the orbitals that decide which states count and the relaxation that follows a capture are VASP's. So are r²SCAN's own gap and band edges above.", "The charges' crossing (+1/−1) lies 3.27 eV above the valence-band top.", "At a charge of +1, it has 1 B at 1.30 Å, where N had 1 B at 1.34 Å. At a charge of −1, it has 1 B at 1.44 Å, where N had 1 B at 1.34 Å, and lies 0.3 Å off the site. At a charge of 0 the defect has the localised electron. 26% of its orbital is on one B, with 23% on one N, 18% on one O and 13% on one Ba nearby. The B's bond to O, of 1.30 Å, lengthens by 0.08 Å, and its bond to N, of 1.30 Å, lengthens by 0.06 Å. The angle between those two bonds closes from 177° to 137°.", "The following capture's numbers are only for information, and aren't settled, since the energy of one of its two charges isn't. At a charge of 0 the defect can capture a hole from the valence-band top, which frees 2.87 eV. The atoms then move, by 4.3 amu^½ Å in mass-weighted distance, and give 1.65 eV to phonons, so the emission peaks at 1.22 eV. Of that relaxation, 0.29 eV is the correction for the cell's size, mostly for the ions' polarisation beyond it. The motion and its forces are only those within the cell. By the forces that set off that motion, the phonons' mean energy is 79 meV, and so the Huang–Rhys factor is 21. That makes the band 0.85 eV wide at half its height in the cold, and 0.89 eV at 300 K. The two states' parabolas cross 0.22 eV up, which is the classical barrier to capture without light. Any error in HSE06's gap passes into these energies.", "At a charge of 0 the electron is loosely trapped. In our tests such ones came out up to 1.1 eV deeper than in HSE06, so that charge's energy and levels aren't settled. That charge may be the lowest in mid-gap, so the energy there isn't settled.", "These numbers aren't settled, and are only for information. The charges that came out stable are +1, 0 and −1. With the Fermi level at the valence-band top, the formation energy came out at 1.17 eV at a charge of 0. A localised carrier's energy is from an orbital of the distorted cell without it, and moves with its band edge from r²SCAN to HSE06. Counted from the valence-band top, the runs put the level (+1/0) at 2.87 eV and the level (0/−1) at 3.67 eV. In mid-gap the formation energy came out at 0.30 eV.", "N₂ and O₂ are taken as no richer than at 1000 K and 1 bar, and all else is at 0 K. With the Fermi level less than 1.70 eV above the valence-band top its energy is below zero, so it would form until it had pushed the Fermi level back.", "Only the nearest neighbours are listed, so longer bonds may be left out. HSE06 often makes so wide a gap too narrow, by a few tenths of an eV or, in the widest, by over 2 eV, so levels may lie further from one edge or both than is given, and one just inside the true gap may be missed. The edges' error also passes into the formation energies of charged states, and of those with a shallow or localised carrier."]}, "run_times": {"this_property": ["Our DFT code, r²SCAN single point (22 atoms, 36 k-points): 8 s on 4 vCPUs (AMD EPYC).", "Our DFT code, HSE06 single point with band energies, 2 runs (22 atoms, 3×3×3 k-mesh): 55 s (bands at 1 k-point) and 2.9 min (bands at 2 k-points) on 16 vCPUs.", "Our DFT code, r²SCAN single point with band energies (22 atoms, 48 k-points, bands at 4 k-points): 15 s on 4 vCPUs (AMD EPYC).", "Our DFT code, r²SCAN DFPT Γ-point phonons, permittivity and Born charges with their ground state (22 atoms, 36 k-points, further k-points of its own for the field's response): 55 s on 16 vCPUs (AMD EPYC).", "pydefect, finite-size charge corrections, 20 runs: 2 to 5 s each on 4 vCPUs, summing to 53 s.", "Our DFT code, r²SCAN single point, 5 runs (66 atoms, 1 k-point): from 30 s to 71 s (spin-polarised) on 4 vCPUs (Intel Xeon), summing to 3.4 min.", "Our DFT code, r²SCAN single point with band energies (22 atoms, 48 k-points, bands at 13 k-points): 36 s on 4 vCPUs (Intel Xeon).", "Its runs, timed or not, include those on the perfect crystal, and any on an element, but not those behind its hull of competing phases."]}}